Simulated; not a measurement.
{"formula": "Ca2Pt6Ge", "space_group": "C2/m", "property": "relaxed structure and formation energy", "method": {"name": "r²SCAN", "program": "our DFT code", "known_error": "On alloys and other crystals with few anions or none in our tests, it missed measured formation enthalpies by 0.05 eV per atom and volumes by 1.5% on average. Its competing phases and elements may have used any of our builds. Put on one zero, their energies agreed within 0.13 meV per atom in nine of ten, but about one magnetic run in fifty ended in another state."}, "notes": ["A learned potential took the relaxation's first steps, and DFT finished it. No distortion of lower symmetry was looked for, except any that an order of spins or orbitals brings, so the crystal may be unstable against one.", "The values with spin–orbit coupling rest on a further run, with no atom moved. All the others leave it out. In our tests on six compounds, our DFT code and VASP differed by 0.01 eV per atom on average in the coupling's effect on the formation energy.", "The hull is built from a list of measured and predicted phases of these elements, in the same method. Most of those were relaxed by a learned potential and then loosely by DFT, which in a few left the potential's cell as it was.", "In our tests the cohesive energies of 22 transition metals missed by 0.4 eV per atom on average, and a compound carries its elements' errors in proportion.", "The states at the Fermi level are averaged over about 0.1 eV.", "A label such as Pt1 counts that element's sites, in the structure's order.", "The formation energy is relative to fcc Ca, fcc Pt and diamond Ge.", "Our list of phases has no other structure of this formula, so none was compared."], "structure": {"cell": {"a": 9.606, "b": 5.561, "c": 6.259, "beta": 103.95}, "sites": [["Ca", "4i", 0.356, 0, 0.139], ["Pt", "4i", 0.1157, 0, 0.6877], ["Pt", "8j", 0.1375, 0.2569, 0.3109], ["Ge", "2a", 0, 0, 0]], "relaxed_in": "r²SCAN", "before_relaxation": {"source": "a calculated one from the Alexandria database", "space_group": "C2/m", "cell": {"a": 9.714, "b": 5.63, "c": 6.275, "beta": 104.02}, "sites": [["Ca", "4i", 0.3558, 0, 0.1421], ["Pt", "4i", 0.1166, 0, 0.6883], ["Pt", "8j", 0.1367, 0.2579, 0.3116], ["Ge", "2a", 0, 0, 0]]}}, "values": {"formation_energy_eV_per_atom": -0.812, "energy_above_hull_meV_per_atom": 19, "cohesive_energy_eV_per_atom": 5.49, "band_gap_eV": 0.0, "states_at_fermi_level_per_eV_per_atom": 0.33, "unenhanced_sommerfeld_coefficient_mJ_per_K2_per_mol_of_atoms": 0.78, "density_g_per_cm3": 13.55, "volume_Å3_per_atom": 18.03, "magnetic_order": "none", "formation_energy_with_spin_orbit_eV_per_atom": -0.771, "band_gap_with_spin_orbit_eV": 0.0, "states_at_fermi_level_with_spin_orbit_per_eV_per_atom": 0.32, "dimensions_of_bonding": 3, "is_polar": false, "nearest_neighbours_Å": {"Pt–Ge": 2.47, "Ca–Pt": 2.95}, "neighbours": {"Ca": "11 Pt (9 at 2.95 to 3.19 and 2 at 3.69 Å), 3 Ge (2 at 3.31 and 1 at 3.32 Å) and 3 Ca (1 at 3.60 and 2 at 3.63 Å)", "Pt1": "1 Ge at 2.47 Å, 7 Pt (2 at 2.73, 2 at 2.81 and 3 at 2.82 Å) and 3 Ca (2 at 2.97 and 1 at 3.19 Å)", "Pt2": "1 Ge at 2.52 Å, 6 Pt at 2.70 to 2.86 Å and 4 Ca (3 at 2.95 to 3.14 and 1 at 3.69 Å)", "Ge": "6 Pt (2 at 2.47 and 4 at 2.52 Å) and 6 Ca (4 at 3.31 and 2 at 3.32 Å) [icosahedron]"}, "lowest_mixture_of_other_formulas": [{"formula": "CaPt3Ge", "space_group": "P4mm", "share_of_atoms": 0.556, "formation_energy_eV_per_atom": -0.838, "structure_is_from": "our own calculations"}, {"formula": "CaPt3", "space_group": "R-3m", "share_of_atoms": 0.444, "formation_energy_eV_per_atom": -0.824, "structure_is_by_analogy": true}], "energy_above_that_mixture_meV_per_atom": 19}, "notes_on_the_results": {"notes": ["The relaxed crystal is itself among the listed phases, one from Alexandria.", "No lower state came from starting with parallel spins."]}, "run_times": {"relaxation_and_ground_state": ["The learned potential PET-MAD, first guess at the structure, which DFT may not use (9 atoms): 12 s on 4 vCPUs (AMD EPYC).", "Our DFT code, r²SCAN single point, 2 runs (9 atoms): 14 s (240 k-points, light settings) and 17 s (4×4×4 k-mesh, spin-polarised) on 4 vCPUs (AMD EPYC).", "Our DFT code, r²SCAN single point, 3 runs (9 atoms): from 9 s (240 k-points, spin-polarised, light settings) to 11 s (540 k-points) on 16 vCPUs (AMD EPYC), summing to 29 s.", "Our DFT code, r²SCAN relaxation (9 atoms, 245 k-points, 5 steps): 12 s on 16 vCPUs (AMD EPYC).", "Our DFT code, r²SCAN single point with band energies (9 atoms, 294 k-points, bands at 375 k-points): 16 s on 16 vCPUs (AMD EPYC).", "Our DFT code, r²SCAN single point with density of states (9 atoms, 135 k-points, 1,080-point k-mesh for the density of states): 14 s on 16 vCPUs (AMD EPYC).", "Our DFT code, r²SCAN+SOC single point with density of states (9 atoms, 135 k-points, 1,080-point k-mesh for the density of states): 34 s on 16 vCPUs (AMD EPYC).", "Together these used 31 vCPU-minutes."]}}